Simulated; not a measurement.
{"formula": "Ru3Ir", "space_group": "P6_3/mmc", "property": "orbital make-up of the electronic states", "method": {"name": "r²SCAN, with Löwdin's projections of the states", "program": "our DFT code", "known_error": "In our tests on 61 crystals, our DFT code and VASP agreed within 0.05 eV on a centre and 1 point on a share nine times in ten, but another choice of orbitals often changes a share by 10 to 60% of itself, and typically moves a centre by 0.1 eV, or by 0.3 for an early metal's d and 0.7 for a metal's p."}, "notes": ["Our DFT code projects the states on free atoms' orbitals, made orthogonal by Löwdin's method, and our own script averages over energy, so counts and shares are approximate.", "A shell's centre is the mean energy of the middle 80% of its filled states, over all its element's atoms, and its marks are the means around their 10% and 90% points. Its count includes its share of the bonds, so a formally empty shell has one too.", "Energies are from the Fermi level, and states are counted down to −12 eV. A shell may have gaps between its marks, so its centre is a mean and needn't be a level. Weight in a distant band can pull a mark far out, and the centre too.", "Densities of states are of both spins, and are converged to about 5%, except beside narrow peaks and in dips. Those at the Fermi level are averaged over about 0.1 eV, so beside a steep edge they take in its tail.", "The rest of the states lies in shells that aren't named, such as most elements' outer s, or in no orbital, as between the atoms. Most metals' empty p shells aren't projected on, so their neighbours' counts and shares take in part of that weight.", "These states are calculated without spin–orbit coupling, which would split Ir 5d."], "values": {"filled_shells": {"Ru 4d": {"electrons_per_atom": 7.1, "centre_eV": -3.43, "lower_mark_eV": -6.2, "upper_mark_eV": -0.9}, "Ir 5d": {"electrons_per_atom": 7.8, "centre_eV": -4.06, "lower_mark_eV": -6.3, "upper_mark_eV": -1.3}}, "states_at_the_fermi_level_per_eV_per_atom": 0.74, "mean_states_per_eV_per_atom_in_ranges_from_the_fermi_level": {"−1.5 to 0 eV": 0.81, "−0.3 to 0 eV": 0.77, "0 to 0.3 eV": 0.82, "0 to 1.5 eV": 1.32}, "shares_at_the_fermi_level_percent": {"Ru 4d": 77, "Ir 5d": 17, "the rest": 6}, "states_at_the_fermi_level_per_eV_per_atom_of_its_element": {"Ru 4d": 0.77, "Ir 5d": 0.51}}, "structure": {"cell": {"a": 5.425, "c": 4.285}, "sites": [["Ru", "6h", 0.8342, 0.6684, 0.25], ["Ir", "2c", "1/3", "2/3", 0.25]], "relaxed_in": "r²SCAN", "starting_structure": "a calculated one from the Materials Project"}, "ground_state": {"method": "r²SCAN", "program": "our DFT code", "energy_above_hull_meV_per_atom": 0, "magnetic_order": "none"}, "notes_on_the_results": {"notes": ["Within 1.5 eV of the Fermi level the density of states, per eV and atom and averaged over about 0.1 eV, is highest (1.90) at +1.30 eV. Within 1.5 eV of the Fermi level it is lowest (0.68) at −0.55 eV."]}, "run_times": {"this_property": ["Our DFT code, r²SCAN single point with density of states (8 atoms, 8×8×8 k-mesh, 2,940-point k-mesh for the density of states): 32 s on 4 vCPUs (AMD EPYC)."]}}